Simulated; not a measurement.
{"formula": "Ca3MoO6", "space_group": "P2_1/c", "property": "electronic permittivity and Born charges", "method": {"name": "HSE06 perturbation theory, with the ions held, on the structure from r²SCAN", "program": "dft", "known_error": "In our tests of HSE06 on 19 crystals without moments, the electronic permittivity was typically 2% from the measured one, and at worst 35% too low."}, "notes": ["Those differ slightly, which adds to the error of any difference between the runs, and can by itself fail a check.", "The indices and the reflectance, at normal incidence, hold well below the gap and above the vibrations, and the polarisability is by Clausius and Mossotti's relation. A single permittivity is a mean over directions, and the single index and the reflectance follow from the mean electronic permittivity. The principal indices are listed lowest first, and the birefringence is their spread.", "Tensors have x along a and y in the plane of a and b, and a Born tensor is that of the atom at its site's listed position, with a row for each direction of the field. An element's sites are numbered in the structure's order.", "The structure's stability wasn't tested in HSE06.", "The remaining notes are on the crystal's structure and ground state.", "The gap in r²SCAN is typically 20 to 30% too narrow, by our tests."], "caution": "Some of these results are doubtful; see the notes after them.", "values": {"electronic_permittivity": 4.11, "refractive_index": 2.03, "principal_refractive_indices": [2.001, 2.036, 2.042], "birefringence": 0.042, "reflectance_below_the_gap": 0.115, "electronic_polarisability_Å3_per_formula_unit": 15.5, "electronic_permittivity_tensor": [[4.11, 0, 0.08], [0, 4.14, 0], [0.08, 0, 4.06]], "born_charges_e": [{"site": "Ca1", "mean": 2.94, "tensor": [[2.85, 0.34, -0.42], [-0.23, 3.1, 0.07], [0.4, 0.21, 2.87]]}, {"site": "Ca2", "mean": 2.44, "tensor": [[2.51, 0.09, 0.19], [0.22, 2.45, 0.12], [-0.08, 0.34, 2.36]]}, {"site": "Mo", "mean": 7.39, "tensor": [[7.5, 0.33, 0.3], [0.14, 7.36, -0.11], [0.1, 0.02, 7.31]]}, {"site": "O1", "mean": -2.53, "tensor": [[-3.36, 1.09, -0.41], [1.11, -2.47, 0.3], [-0.43, 0.19, -1.74]]}, {"site": "O2", "mean": -2.55, "tensor": [[-2.31, -1.07, -0.44], [-1.09, -3.5, -0.71], [-0.45, -0.72, -1.85]]}, {"site": "O3", "mean": -2.53, "tensor": [[-2.01, -0.01, 0.72], [0.07, -1.71, 0.43], [0.71, 0.43, -3.86]]}]}, "structure": {"cell": {"a": 5.513, "b": 5.811, "c": 9.677, "beta": 124.51}, "sites": [["Ca", "2a", 0, 0, 0], ["Ca", "4e", 0.2262, 0.0601, 0.7433], ["Mo", "2d", 0.5, 0, 0.5], ["O", "4e", 0.1657, 0.1753, 0.4492], ["O", "4e", 0.2607, 0.725, 0.4279], ["O", "4e", 0.3914, 0.054, 0.2753]], "relaxed_in": "r²SCAN", "starting_structure": "a calculated one from the Alexandria database"}, "ground_state": {"method": "r²SCAN", "program": "dft", "energy_above_hull_meV_per_atom": 8, "magnetic_order": "none"}, "notes_on_the_results": {"notes": ["The field's k-mesh was a little too coarse. So HSE06's response is corrected by two thirds of the change that r²SCAN shows from that mesh to a converged one, since HSE06's electronic permittivity changed by about that share in our tests. Uncorrected, the mean electronic permittivity is 4.06.", "The remaining notes are on the crystal's structure and ground state.", "The crystal lies 8 meV per atom above another structure of this formula, one from Alexandria in space group R-3."]}, "run_times": {"this_property": ["HSE06 single point (20 atoms, 12 k-points): 16 s on 16 vCPUs (AMD EPYC).", "HSE06 DFPT permittivity and Born charges with their ground state (20 atoms, 12 k-points): 7.3 min on 16 vCPUs (AMD EPYC).", "r²SCAN DFPT permittivity and Born charges with their ground state (20 atoms, 12 k-points): 39 s on 16 vCPUs (AMD EPYC).", "r²SCAN DFPT permittivity and Born charges with their ground state (20 atoms, 36 k-points, further k-points of its own for the field's response): 25 s on 16 vCPUs (AMD EPYC).", "Together these used 2.3 vCPU-hours."]}}